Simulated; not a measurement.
{"material": "P2₁/c Co₂Al₉(101) on Pm-3n V₃Sn(111)", "family": "joints between two conductors", "design": {"substrate": "V3Sn", "film": "Co2Al9", "fit": 1}, "method": "One abrupt interface between two stoichiometric slabs in vacuum, at 0 K, with the film strained to the substrate. Indices are on the axes of each space group's standard setting. Each crystal was relaxed beforehand in r²SCAN+rVV10 in VASP. The learned potential PET-MAD ranked its faces and endings, and with D3 chose the arrangement, and but for magnetic metals and some other magnets set the film's thinning and inner displacements and each slab's far face, which DFT holds as they are. r²SCAN+rVV10 in our DFT code (PAW, 480 eV, dipole correction) relaxed up to 6 Å on each side of the interface, and the same atoms of each slab alone, for up to three pairs of endings. The values are those of the pair with the highest work of separation less the cost of its two cuts, which is the potential's less what the bare slabs gain in DFT. That pair's bare film is then compared, by its shape, with a table, made once beforehand, of the substrates that this library's calculations relaxed for the same cut of its face. Here the most like of them lies clearly above the lowest in a cell that tiles this one, of those with no more paired anions. So the film is also started from that lowest slab, strained to fit, and relaxed and run in the same way as the search's. It ends 0.27 J/m² lower, so the work of separation, the film's bare levels and the contact potential are that film's.", "check_against_measurements": {"summary": "The works were compared with published values for 30 pairs. The 6 pairs of solid elements, whose values rest on estimated surface energies, were 0.27 J/m² off (root mean square), but the 24 of a metal on a carbide, nitride or boride, mostly measured as liquid drops and then raised by 28% (the median by which the solid metals' calculated surface energies exceed their liquids' measured surface tensions), were 1.3 J/m² too high on average, and their differences hardly beat predicting none (1.15 against 1.26 J/m²). The work functions of 41 faces, nearly all of elements, were 0.31 eV off, and 0.11 eV too low on average. Works between other compounds, and the distance, are unchecked. About a fifth of the library was added after this comparison: most of its magnets, ordered alloys and semimetals, every crystal of over 24 atoms, and those with Pr, Nd or a noble gas.", "properties": {"work of separation": {"bar": "missed, with an error in a change of 1.18 J/m², against a bar of 0.45 and 1.44 for predicting no change", "least_change_taken_as_resolved": "1.45 J/m²"}, "contact potential": {"bar": "missed, with an error in a change of 0.41 eV, against a bar of 0.30 and 0.82 for predicting no change", "least_change_taken_as_resolved": "0.45 eV"}}}, "warnings": ["Nothing tests how far the two crystals would react in time, or whether this interface could be grown. Other faces, endings or oxygen contents can give very different values."], "caution": "Some of these results are doubtful; see the notes after them.", "substrate": {"formula": "V3Sn", "space_group": "Pm-3n", "lattice_lengths_A": [4.928, 4.928, 4.928], "face": "(111)", "cells_in_the_ending": 1, "outer_planes_before_relaxing": "V₃, Sn at 0.7 Å, V₃ at 1.4 Å, Sn at 2.1 Å", "on_the_relaxed_bare_face": "each element's outermost atom lies at a depth of 0.0 Å for V and 0.3 Å for Sn", "bare_work_function_eV": 4.03}, "film": {"formula": "Co2Al9", "space_group": "P2_1/c", "lattice_lengths_A": [6.127, 6.216, 8.448], "face": "(101)", "cells_in_the_ending": 1, "outer_planes_before_relaxing": "Co, Al at 0.5 Å, CoAl at 1.0 Å, Al₂ at 1.3 Å", "on_the_relaxed_bare_face": "each element's outermost atom lies at a depth of 0.0 Å for Al and 0.5 Å for Co", "note": "The lattice lengths are the unstrained crystal's, and the bare levels the strained film's.", "bare_work_function_eV": 4.2}, "fit": "2 cells of Co₂Al₉(101) on 3 of V₃Sn(111), with [1-1-1] along [1-21], in 126.2 Å² and 218 atoms; the film is strained by −2.9% and −3.9% in the plane and +2.7% along its normal", "values": {"work_of_separation_J_per_m2": 3.74, "shortest_distance_across_A": 2.21, "contact_potential_eV": 0.17}, "standard_errors": {"work_of_separation_J_per_m2": 0.04, "shortest_distance_across_A": 0.05, "contact_potential_eV": 0.05}, "definitions": {"work_of_separation_J_per_m2": "The energy to part the interface into two relaxed slabs, with the film still strained.", "shortest_distance_across_A": "The shortest distance between an atom of the substrate and one of the film.", "contact_potential_eV": "The film's work function less the substrate's, on the bare faces that join.", "standard_errors": "Rough allowances for tied endings or joined cells, a field in a slab, charge in r²SCAN's bands or a semimetal's gap on the k-mesh. They aren't statistical, and leave out the method's own error."}, "search": ["the learned potential PET-MAD, with D3's dispersion, relaxed 120 placings of 6 pairs of endings, and has a work of separation of 4.33 J/m² for this one, against its own bare slabs", "V₃Sn ends, before relaxing and in one cell of its face, in V₃, Sn at 0.7 Å, V₃ at 1.4 Å, Sn at 2.1 Å", "Co₂Al₉ ends, before relaxing and in one cell of its face, in Co, Al at 0.5 Å, CoAl at 1.0 Å, Al₂ at 1.3 Å"], "other_endings": ["with Co₂Al₉ ending in Al, CoAl at 0.5 Å, Al₂ at 0.8 Å, Al₂ at 1.2 Å, the search's own cells rank 0.04 J/m² behind in the same DFT, and that pair was taken no further", "with Co₂Al₉ ending in CoAl, Al₂ at 0.4 Å, Al₂ at 0.7 Å, Al₂ at 1.1 Å, the search's own cells rank 0.07 J/m² behind in the same DFT, and that pair was taken no further", "another pair of endings ties with the first, in this ranking or in the potential's alone, so its values could have come first"], "bonding": "shortest distance across 2.21 Å (Co–V, the film's atom first); contacts within 1.17 times their covalent radii and 0.7 Å of both atoms' shortest: Co–V 11.9 per nm² at 2.21–3.13 Å, Al–V 31.7 per nm² at 2.46–3.03 Å, Co–Sn 2.4 per nm² at 2.60–2.85 Å, Al–Sn 2.4 per nm² at 2.72–2.98 Å", "structure": {"cell_A": [[0.0, 12.07, 0.0], [-10.453, -6.035, 0.0], [0.0, 0.0, 38.4]], "symbols": "Sn V V V Sn V V V Sn V V V Sn V V V Sn V V V Sn V V V Sn V V V Sn V V V Sn V V V Sn V V V Sn V V V Sn V V V Sn V V V Sn V V V Sn V V V Sn V V V Sn V V V Sn V V V Sn V V V Sn V V V Sn V V V Sn V V V Sn V V V Sn V V V Sn V V V Sn V V V Sn V V V Al Al Al Al Al Al Al Al Co Al Co Al Al Al Al Al Al Al Al Co Al Co Al Al Al Al Al Al Al Al Co Al Co Al Al Al Al Al Al Al Al Co Al Co Al Al Al Al Al Al Al Al Co Al Co Al Al Al Al Al Al Al Al Co Al Co Al Al Al Al Al Al Al Al Co Al Co Al Al Al Al Al Al Al Al Co Al Co Al Al Al Al Al Al Al Al Co Al Co Al Al Al Al Al Al Al Al Co Al Co", "substrate_atoms": 108, "positions_from_the_learned_potential_A": [[-0.01, 0.0, 6.86], [-2.69, 3.43, 7.88], [-5.13, 1.98, 7.88], [-2.65, 0.6, 7.89], [-6.97, 4.02, 8.26], [-4.27, 4.45, 9.04], [-5.21, 0.11, 9.04], [-7.95, 1.47, 9.05], [-3.49, 2.01, 10.03], [-6.09, 5.49, 10.48], [-8.68, 4.05, 10.48], [-6.15, 2.53, 10.48], [-0.0, 12.07, 11.2], [-4.38, 0.45, 11.99], [-1.68, 2.02, 11.99], [-4.39, 3.57, 11.99], [-6.97, 4.02, 12.63], [-6.1, 1.51, 13.34], [-1.74, -0.0, 13.34], [-9.58, 4.53, 13.34], [-3.5, 1.99, 14.05], [-7.83, 2.52, 14.77], [-5.19, 4.01, 14.71], [-7.86, 5.58, 14.72], [-0.03, 12.04, 15.48], [-2.73, 3.46, 16.21], [-5.18, 2.02, 16.26], [-2.64, 0.52, 16.25], [-6.87, 4.12, 16.78], [-4.38, 4.62, 17.72], [-5.27, -0.03, 17.62], [-7.73, 1.65, 17.54], [-3.53, 1.89, 18.57], [-6.19, 5.49, 19.13], [-8.67, 4.02, 18.68], [-5.99, 2.84, 19.04], [-3.5, 6.04, 6.86], [-6.17, -2.6, 7.88], [-8.61, -4.06, 7.88], [-6.14, 6.64, 7.89], [-0.0, 4.02, 8.26], [-7.76, -1.58, 9.04], [-8.7, 6.15, 9.04], [-0.98, 1.47, 9.05], [-6.97, -4.02, 10.03], [-9.57, -0.55, 10.48], [-1.71, 4.05, 10.48], [-9.63, -3.51, 10.48], [-3.48, 6.03, 11.2], [-7.86, 6.48, 11.99], [-5.17, 8.05, 11.99], [-7.88, -2.46, 11.99], [-10.45, -2.01, 12.63], [-9.58, -4.53, 13.34], [-5.23, 6.04, 13.34], [-2.61, 4.53, 13.34], [-6.96, -4.01, 14.04], [-0.92, 2.45, 14.69], [-8.66, -1.98, 14.71], [-0.88, 5.6, 14.68], [-3.47, 6.0, 15.45], [-6.09, -2.47, 16.15], [-8.74, -4.06, 16.13], [-6.03, 6.58, 16.12], [-0.07, 4.03, 16.69], [-7.94, -1.45, 17.46], [-8.76, 6.04, 17.62], [-0.96, 1.45, 17.63], [-6.95, 8.01, 18.24], [-9.86, -0.79, 19.02], [-1.92, 4.1, 18.65], [-9.6, -3.64, 18.59], [-6.98, 0.0, 6.86], [-9.66, 3.43, 7.88], [-1.64, 8.01, 7.88], [-9.62, 0.6, 7.89], [-3.49, 10.05, 8.26], [-0.79, 10.49, 9.04], [-1.73, 6.15, 9.04], [-4.46, 7.5, 9.05], [-0.0, 8.05, 10.03], [-2.6, -0.55, 10.48], [-5.19, -1.98, 10.48], [-2.66, 8.56, 10.48], [-6.97, -0.0, 11.2], [-0.9, 6.48, 11.99], [-8.65, 2.02, 11.99], [-0.91, 9.61, 11.99], [-3.48, -2.01, 12.63], [-2.61, 7.54, 13.34], [-8.71, 0.0, 13.34], [-6.1, -1.51, 13.34], [-10.44, 2.03, 14.06], [-4.35, 8.52, 14.76], [-1.74, 10.04, 14.74], [-4.34, -0.51, 14.76], [-6.94, 0.04, 15.44], [-9.55, 3.51, 16.21], [-1.72, 8.02, 16.2], [-9.54, 0.53, 16.17], [-3.45, 10.03, 16.85], [-0.83, 10.55, 17.69], [-1.78, 6.06, 17.6], [-4.24, 7.55, 17.56], [-10.4, 1.91, 18.37], [-2.71, -0.74, 19.02], [-5.34, -1.93, 18.82], [-2.5, 8.77, 19.22], [-3.07, 7.32, 31.54], [-6.05, -0.27, 31.18], [-5.39, 4.9, 31.1], [-5.66, 7.5, 30.85], [-5.44, 2.23, 30.85], [-7.89, 5.63, 30.44], [-9.32, 0.58, 30.66], [-8.63, 3.11, 30.38], [-6.41, -2.37, 30.23], [-8.09, -3.84, 29.93], [-4.42, 3.72, 29.24], [-7.21, 1.21, 29.09], [-6.71, 3.89, 28.74], [-2.87, 7.67, 28.8], [-0.23, 8.2, 28.54], [-5.03, 5.94, 28.44], [-5.94, 8.46, 28.19], [-9.8, 4.63, 28.17], [-7.71, 6.42, 27.81], [-8.48, 2.74, 27.75], [-8.96, 0.57, 27.23], [-4.16, 7.45, 26.79], [-4.9, 3.83, 26.72], [-2.82, 5.58, 26.38], [-6.74, 1.78, 26.37], [-7.59, 4.28, 26.11], [-1.94, 8.03, 26.03], [-9.81, 2.51, 25.74], [-5.89, 6.27, 25.71], [-5.42, 8.89, 25.4], [-8.17, 6.5, 25.36], [-9.82, 5.02, 24.82], [-6.31, 0.52, 24.38], [-3.92, 7.03, 24.19], [-8.68, 0.79, 23.81], [-4.76, 4.5, 23.7], [-7.27, -4.13, 23.63], [-6.96, 2.67, 23.53], [-7.53, 5.19, 23.52], [-6.42, -1.64, 23.58], [-9.55, 3.36, 22.8], [-5.11, 8.54, 22.75], [-5.91, 6.44, 21.81], [-6.19, 4.12, 21.75], [-6.63, 0.42, 21.98], [-4.78, 2.24, 21.61], [-4.91, 7.89, 20.02], [-10.26, 1.24, 21.15], [-4.17, 4.5, 20.5], [-6.53, -2.46, 21.19], [-7.89, 2.51, 20.73], [-8.29, 5.2, 20.94], [-10.1, 3.49, 20.37], [-7.14, 0.03, 19.5], [-3.21, 6.31, 19.4], [-8.3, -1.73, 31.54], [-0.82, 8.78, 31.18], [-0.16, 1.88, 31.1], [-0.43, 4.48, 30.85], [-0.21, 11.29, 30.85], [-2.67, 2.61, 30.44], [-4.09, 9.63, 30.66], [-3.4, 0.09, 30.38], [-1.18, 6.68, 30.23], [-2.86, 5.21, 29.93], [-9.64, -5.33, 29.24], [-1.98, 10.26, 29.09], [-1.48, 0.87, 28.74], [-8.09, -1.38, 28.8], [-5.46, -0.86, 28.54], [-10.26, -3.11, 28.44], [-0.72, 5.45, 28.19], [-4.57, 1.61, 28.17], [-2.49, 3.41, 27.81], [-3.26, -0.28, 27.75], [-3.73, 9.63, 27.23], [-9.39, -1.6, 26.79], [-10.13, -5.22, 26.72], [-8.04, -3.47, 26.38], [-1.52, 10.83, 26.37], [-2.36, 1.27, 26.11], [-7.17, -1.02, 26.03], [-4.59, -0.51, 25.74], [-0.67, 3.25, 25.71], [-0.24, 5.92, 25.39], [-2.99, 3.48, 25.29], [-4.66, 2.03, 24.83], [-1.05, 9.61, 24.37], [-9.03, -1.91, 24.32], [-3.34, 9.7, 23.88], [-9.84, -4.54, 24.04], [-2.17, 5.02, 23.7], [-1.68, -0.27, 23.73], [-2.52, 2.22, 23.3], [-1.2, 7.53, 23.48], [-4.34, 0.04, 23.07], [-0.03, 5.61, 22.88], [-0.32, 3.38, 22.59], [-0.61, 1.16, 22.09], [-1.47, 9.85, 21.75], [-0.13, -0.07, 19.81], [-8.75, -1.08, 21.55], [-3.99, -1.94, 21.14], [-8.87, -4.18, 21.2], [-1.52, 5.24, 20.91], [-2.6, 0.44, 21.25], [-1.12, 2.45, 20.26], [-4.79, 0.22, 20.35], [-3.06, 7.44, 21.65], [-8.18, -2.29, 19.67]], "relaxed_positions_A": [[-0.01, 0.0, 6.86], [-2.69, 3.43, 7.88], [-5.13, 1.98, 7.88], [-2.65, 0.6, 7.89], [-6.97, 4.02, 8.26], [-4.27, 4.45, 9.04], [-5.21, 0.11, 9.04], [-7.95, 1.47, 9.05], [-3.49, 2.01, 10.03], [-6.09, 5.49, 10.48], [-8.68, 4.05, 10.48], [-6.15, 2.53, 10.48], [-0.0, 12.07, 11.2], [-4.38, 0.45, 11.99], [-1.68, 2.02, 11.99], [-4.39, 3.57, 11.99], [-6.97, 4.02, 12.63], [-6.1, 1.51, 13.34], [-1.74, 0.0, 13.34], [-9.58, 4.53, 13.34], [-3.5, 2.0, 14.05], [-7.83, 2.52, 14.78], [-5.2, 4.02, 14.72], [-7.85, 5.56, 14.74], [-0.02, 12.04, 15.48], [-2.72, 3.45, 16.23], [-5.18, 2.01, 16.25], [-2.63, 0.53, 16.23], [-6.87, 4.09, 16.81], [-4.39, 4.62, 17.73], [-5.25, -0.01, 17.64], [-7.73, 1.63, 17.57], [-3.5, 1.91, 18.54], [-6.28, 5.46, 19.17], [-8.68, 4.03, 18.71], [-5.98, 2.77, 19.06], [-3.5, 6.04, 6.86], [-6.17, -2.6, 7.88], [-8.61, -4.06, 7.88], [-6.14, 6.64, 7.89], [-0.0, 4.02, 8.26], [-7.76, -1.58, 9.04], [-8.7, 6.15, 9.04], [-0.98, 1.47, 9.05], [-6.97, -4.02, 10.03], [-9.57, -0.55, 10.48], [-1.71, 4.05, 10.48], [-9.63, -3.51, 10.48], [-3.48, 6.03, 11.2], [-7.86, 6.48, 11.99], [-5.17, 8.05, 11.99], [-7.88, -2.46, 11.99], [-10.45, -2.01, 12.63], [-9.58, -4.53, 13.34], [-5.23, 6.04, 13.34], [-2.61, 4.53, 13.34], [-6.96, -4.02, 14.06], [-0.91, 2.45, 14.71], [-8.66, -1.98, 14.73], [-0.88, 5.61, 14.69], [-3.48, 5.99, 15.46], [-6.08, -2.47, 16.16], [-8.76, -4.03, 16.15], [-6.04, 6.56, 16.14], [-0.08, 4.05, 16.7], [-7.95, -1.45, 17.48], [-8.72, 6.04, 17.64], [-0.94, 1.47, 17.62], [-6.96, 8.04, 18.24], [-9.95, -0.79, 19.06], [-1.89, 4.12, 18.72], [-9.6, -3.54, 18.63], [-6.98, 0.0, 6.86], [-9.66, 3.43, 7.88], [-1.64, 8.01, 7.88], [-9.62, 0.6, 7.89], [-3.49, 10.05, 8.26], [-0.79, 10.49, 9.04], [-1.73, 6.15, 9.04], [-4.46, 7.5, 9.05], [-0.0, 8.05, 10.03], [-2.6, -0.55, 10.48], [-5.19, -1.98, 10.48], [-2.66, 8.56, 10.48], [-6.97, -0.0, 11.2], [-0.9, 6.48, 11.99], [-8.65, 2.02, 11.99], [-0.91, 9.61, 11.99], [-3.48, -2.01, 12.63], [-2.61, 7.54, 13.34], [-8.71, 0.0, 13.34], [-6.1, -1.51, 13.34], [-10.43, 2.04, 14.06], [-4.35, 8.53, 14.78], [-1.73, 10.05, 14.75], [-4.35, -0.49, 14.75], [-6.94, 0.04, 15.45], [-9.55, 3.52, 16.23], [-1.75, 8.02, 16.17], [-9.53, 0.54, 16.17], [-3.45, 10.05, 16.85], [-0.83, 10.54, 17.68], [-1.79, 6.06, 17.61], [-4.24, 7.58, 17.56], [-10.41, 1.92, 18.36], [-2.77, -0.74, 19.04], [-5.29, -1.91, 18.86], [-2.5, 8.85, 19.26], [-3.08, 7.3, 31.65], [-6.06, -0.29, 31.3], [-5.39, 4.88, 31.21], [-5.67, 7.48, 30.97], [-5.45, 2.21, 30.96], [-7.9, 5.61, 30.56], [-9.33, 0.56, 30.77], [-8.64, 3.09, 30.49], [-6.41, -2.39, 30.34], [-8.09, -3.86, 30.04], [-4.42, 3.7, 29.36], [-7.21, 1.18, 29.2], [-6.71, 3.87, 28.86], [-2.87, 7.65, 28.92], [-0.24, 8.18, 28.65], [-5.04, 5.92, 28.55], [-5.95, 8.44, 28.31], [-9.8, 4.61, 28.29], [-7.72, 6.4, 27.93], [-8.49, 2.72, 27.87], [-8.96, 0.55, 27.35], [-4.17, 7.43, 26.9], [-4.91, 3.81, 26.84], [-2.82, 5.56, 26.49], [-6.75, 1.76, 26.49], [-7.59, 4.26, 26.23], [-1.95, 8.01, 26.15], [-9.82, 2.48, 25.86], [-5.9, 6.25, 25.82], [-5.4, 8.88, 25.48], [-8.18, 6.47, 25.47], [-9.81, 5.0, 24.89], [-6.32, 0.5, 24.49], [-3.95, 6.99, 24.26], [-8.7, 0.79, 23.86], [-4.78, 4.47, 23.76], [-7.26, -4.16, 23.73], [-6.96, 2.65, 23.58], [-7.52, 5.18, 23.59], [-6.45, -1.66, 23.65], [-9.56, 3.34, 22.85], [-5.12, 8.53, 22.82], [-5.95, 6.44, 21.85], [-6.19, 4.1, 21.78], [-6.63, 0.41, 22.03], [-4.75, 2.24, 21.66], [-4.92, 7.84, 20.03], [-10.31, 1.23, 21.17], [-4.2, 4.49, 20.49], [-6.53, -2.47, 21.25], [-7.9, 2.48, 20.75], [-8.33, 5.19, 21.0], [-10.09, 3.48, 20.41], [-7.11, 0.0, 19.53], [-3.19, 6.28, 19.45], [-8.31, -1.75, 31.65], [-0.83, 8.76, 31.3], [-0.17, 1.86, 31.21], [-0.44, 4.46, 30.97], [-0.22, 11.27, 30.96], [-2.67, 2.59, 30.56], [-4.1, 9.61, 30.77], [-3.41, 0.07, 30.49], [-1.19, 6.66, 30.34], [-2.87, 5.19, 30.04], [-9.65, -5.36, 29.36], [-1.99, 10.24, 29.2], [-1.49, 0.85, 28.86], [-8.1, -1.4, 28.92], [-5.47, -0.88, 28.65], [-10.26, -3.13, 28.55], [-0.72, 5.42, 28.31], [-4.58, 1.59, 28.29], [-2.49, 3.38, 27.93], [-3.26, -0.3, 27.87], [-3.74, 9.6, 27.35], [-9.4, -1.62, 26.9], [-10.13, -5.24, 26.84], [-8.05, -3.49, 26.49], [-1.52, 10.81, 26.49], [-2.37, 1.25, 26.23], [-7.17, -1.04, 26.15], [-4.59, -0.53, 25.86], [-0.67, 3.23, 25.82], [-0.23, 5.91, 25.49], [-3.0, 3.45, 25.42], [-4.67, 2.01, 24.91], [-1.04, 9.59, 24.48], [-9.05, -1.91, 24.41], [-3.32, 9.65, 23.91], [-9.85, -4.55, 24.14], [-2.16, 4.99, 23.82], [-1.69, -0.32, 23.8], [-2.49, 2.17, 23.43], [-1.21, 7.52, 23.53], [-4.36, 0.02, 23.15], [-0.04, 5.59, 22.97], [-0.31, 3.36, 22.63], [-0.62, 1.15, 22.18], [-1.46, 9.82, 21.78], [-0.14, -0.08, 19.79], [-8.78, -1.07, 21.59], [-3.99, -1.96, 21.19], [-8.89, -4.18, 21.24], [-1.57, 5.2, 21.01], [-2.59, 0.38, 21.31], [-1.13, 2.4, 20.29], [-4.8, 0.2, 20.42], [-3.08, 7.47, 21.69], [-8.16, -2.27, 19.72]], "largest_force_eV_per_A": 0.045}, "notes_on_the_results": {"warnings": ["The joined cell has rearranged, moving an atom of Al in Co₂Al₉ by 2.4 Å, and another search could end elsewhere.", "Alone, the slab of Co₂Al₉ has rearranged, moving an atom of Co by 2.3 Å. Its bare levels are that slab's, and the work is measured against it.", "The joined cell is the search's own, and wasn't started again from the lower bare film, so it may not be the lowest. A lower one would have a higher work, and could have another line-up and dipole.", "The comparison with measurements had each search's own bare slabs and joined cell, so it doesn't test a work that is found this way."]}, "run_times": ["structure search with the learned potential PET-MAD and D3 (218 atoms): 1,144 s on 16 vCPUs (AMD EPYC).", "r²SCAN+rVV10 relaxation of a slab in our DFT code, 7 runs (108 to 218 atoms): 133 to 897 s each on 16 vCPUs (Intel Xeon).", "r²SCAN+rVV10 single point of a slab in our DFT code, 3 runs (218 atoms): 429 to 1,024 s each on 60 vCPUs (Intel Xeon).", "r²SCAN+rVV10 single point of a slab in our DFT code, 4 runs (108 to 110 atoms): 112 to 492 s each on 16 vCPUs (Intel Xeon).", "r²SCAN+rVV10 relaxation of the film that starts from the table's slab in our DFT code (110 atoms): 119 s on 16 vCPUs (Intel Xeon).", "r²SCAN+rVV10 single point of the film that starts from the table's slab in our DFT code (110 atoms): 175 s on 16 vCPUs (Intel Xeon)."]}